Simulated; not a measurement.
{"formula": "RbCa2PuCl8", "space_group": "P2/m", "property": "magnetic ground state among collinear orders", "method": {"name": "r²SCAN+rVV10", "program": "dft", "known_error": "On compounds of Ce, Yb and the actinides in our tests, it told rightly whether a magnet has a net moment or is an antiferromagnet in 29 of 41, and gave moments to 30 of 43 that have no magnetic order."}, "notes": ["The moments are spins alone, and a site's is that within a sphere whose radius is about 0.4 of its atom's shortest bond.", "The values with spin–orbit coupling rest on a further run, with no atom moved and the spins started along c. All the others leave it out. A small change in an actinide's spin doesn't show that the coupling matters little.", "A partly filled 5f shell has several states in r²SCAN, and a calculation can end in one that is up to 0.1 eV per atom above the lowest, with another gap and another ranking of the magnetic orders.", "The moments on plutonium are the spins alone, without the orbital moment, which opposes the spin and is usually as large or larger. The real moments on plutonium, and their order, may be quite different, or they may vanish. With five 5f electrons plutonium's real moment is about 1 μB at most, and with six it is zero, so a larger spin here doesn't mean a larger real moment.", "r²SCAN puts the filled 5f levels of plutonium too high and the empty ones too low, so the real gap may be much wider than r²SCAN's, as it was by 1.5 to 2 eV in our tests of three dioxides.", "With spin–orbit coupling a gap in r²SCAN+rVV10 is usually too narrow, so it needn't be nearer the real one than the gap without."], "caution": "Some of these results are doubtful; see the notes after them.", "structure": {"cell": {"a": 6.455, "b": 8.621, "c": 6.512, "beta": 90.68}, "sites": [["Rb", "1a", 0, 0, 0], ["Ca", "2l", 0.5, 0.246, 0.5], ["Pu", "1b", 0, 0.5, 0], ["Cl", "2m", 0.2668, 0, 0.6098], ["Cl", "2n", 0.2606, 0.5, 0.657], ["Cl", "4o", 0.2621, 0.285, 0.1549]], "relaxed_in": "r²SCAN+rVV10", "starting_structure": "a calculated one from the Alexandria database"}, "values": {"magnetic_order": "ferromagnetic", "kind_of_order_is_decided_in_this_method": false, "net_moment_μB_per_formula_unit": 5.0, "magnetisation_T": 0.16, "site_moments_μB": {"Pu": 4.7}, "with_spin_orbit": {"sizes_of_spin_moments_μB": {"Pu": 4.55}, "net_spin_moment_μB_per_formula_unit": 4.86}, "without_it_on_the_same_k_points": {"sizes_of_spin_moments_μB": {"Pu": 4.7}, "net_spin_moment_μB_per_formula_unit": 5.0}}, "ground_state": {"method": "r²SCAN+rVV10", "program": "dft", "energy_above_hull_meV_per_atom": 80}, "notes_on_the_results": {"notes": ["The magnetic order is undecided, since the orders that were compared may have ended in different structures or states. The values are for the one that ends lowest.", "This is the lowest state found from nine collinear starts. With the two compared states relaxed and with the full k-points, the best other state, in which the share of Pu–Pu pairs that are opposed is none at 6.46 Å, none at 6.51 Å and all at 8.62 Å, lies 75 meV per Pu higher.", "The spins lie far apart for so large a coupling. So the final difference probably comes from a distortion or a state that only one of the orders reached."]}}